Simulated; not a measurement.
{"formula": "BaNiF4", "space_group": "Cmc2_1", "property": "Bader charges", "method": {"name": "r²SCAN+U (U = 2.4 eV on Ni), with Bader's analysis of the density", "program": "our DFT code", "known_error": "In our tests on over 100 crystals, our DFT code's and VASP's mean charges of an element differed by 0.01 e in the median, and by about 0.3 e at most, in perchlorates, where our DFT code's match a calculation with all the electrons."}, "notes": ["A Bader charge is not an oxidation state: in a salt it's usually smaller, and in an alloy it also counts how the atoms share the space.", "Our own script averages the atoms' charges, and gives any maximum of the density on a bond between two like atoms of a non-metal or metalloid to those atoms.", "The remaining notes are on the crystal's structure and ground state.", "In our tests on five chlorides and bromides, the gap in r²SCAN with a U was up to 1.5 eV too narrow. We have tested no fluoride, whose gap may be several eV too narrow.", "r²SCAN+U can choose the wrong magnetic order, or give one to a crystal that really has none."], "values": {"mean_charges_e": {"Ba": 1.74, "Ni": 1.48, "F": -0.81}, "mean_basin_volumes_Å3": {"Ba": 23.2, "Ni": 8.8, "F": 13.9}}, "structure": {"cell": {"a": 4.171, "b": 14.468, "c": 5.801}, "sites": [["Ba", "4a", 0, 0.1453, 0], ["Ni", "4a", 0, 0.4117, 0.0376], ["F", "4a", 0, 0.0802, 0.542], ["F", "4a", 0, 0.3014, 0.2374], ["F", "4a", 0, 0.3317, 0.7665], ["F", "4a", 0, 0.4739, 0.3517]], "relaxed_in": "r²SCAN+U (U = 2.4 eV on Ni)", "starting_structure": "a measured one from the Crystallography Open Database"}, "ground_state": {"method": "r²SCAN+U", "program": "our DFT code", "energy_above_hull_meV_per_atom": 2, "magnetic_order": "antiferromagnetic"}, "run_times": {"this_property": ["Our DFT code, r²SCAN+U single point with Bader charges (24 atoms, 120 k-points, spin-polarised): 45 s on 16 vCPUs (AMD EPYC)."]}}